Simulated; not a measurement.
{"fragment": "Cu(P(CH3)3)(acac)", "formula": "CuPC8H16O2", "covered_by": "CH3CH(CH2)CH3*, 5 in the cell, or 2.7 a nm²", "abbreviations": {"CH3CH(CH2)CH3": "isobutyl, C4H9", "acac": "acetylacetonate, C5H7O2"}, "face": "θ-CuAl₂(001)", "about": "Part of a network of reactions for the thermal atomic layer deposition of CuAl2 on itself. The slab was cut from the crystal at rev-vdW-DF2's lattice (a = 6.044, c = 4.870 Å), and is 7.1 Å thick, with its lowest 55% of atoms held and Al outermost. In rev-vdW-DF2 it had the lowest surface energy of 29 endings of 9 low-index faces that aren't polar, each in its smallest cell, at chemical potentials midway between those of the film's equilibria with its two neighbouring solids. In rev-vdW-DF2's tests of this slab with Cl, CO and an adatom, a finer k-mesh than the energies' moved an energy of adsorption by up to 0.07 eV (5.8%), a wider cell (where the site was the same) by 0.02 eV (1.8%), and more held layers by 0.10 eV (8.0%), where the percentages are of those energies' mean size. The film is taken to be this form of the crystal, though it may grow in another, or be amorphous.", "method": "Plane-wave PAW DFT in our DFT code. rev-vdW-DF2 made the structures and vibrations, from starts that learned potentials proposed, and r²SCAN+rVV10, optB88-vdW and RPBE are single points on those structures. optB88-vdW is close kin to rev-vdW-DF2, so their agreement shows little. RPBE has no dispersion, so it binds large fragments too weakly, to the slab and to each other. A star marks what is adsorbed. Energies are electronic, with no zero-point energy unless they say so. PET-MAD ran with D3 dispersion. The slab is Al80Cu30, with its lowest 60 atoms held, in a cell of 1.83 nm² by 25 Å, with a dipole correction. Its k-mesh is 2×2 shifted for structures and 3×3 for energies, which are extrapolated from a Gaussian smearing of 0.2 eV. Each energy had a search for lower electronic states. rev-vdW-DF2's also tested for a magnet, and the other methods have spin only where it found one. In a bond or a structure the slab's atoms are marked (s) and the layer's (l), and z is from the slab's highest atom under the layer alone. Atoms count as bonded within 1.22 times the sum of their covalent radii plus 0.1 Å, and hollows of different stacking aren't told apart. Wavenumbers are with the slab held still, so by the reduced mass the stretch of a bond to one of its atoms is too low, by up to about half where that atom is much the lighter. The layer is held still too, so the stretch of a heavy atom's bond to one of its light atoms can be several times too low. The layer's copies are spectators, and whatever the equation names is added to them. Every structure has that same count, which stay whole on the slab but are arranged anew, and its energy is taken against the layer alone, as its own search arranged it, which needn't be the lowest way. What is added can squeeze the spectators into the rest of a small cell, which can cost more than on a wide face at this coverage. Only a metal atom that is added, bare or in a complex, may bond to spectators, and not if one of its ligands is their like. Any other bond to one counts as another species, and so as another step. Whether such a layer would form, or last at a process's temperature, isn't tested here.", "the_layer_alone_in_rev-vdW-DF2": {"copies_by_their_bonds": {"C to 1 Al": 5}}, "known_errors": ["Against 9 binding energies of H, O and small molecules on Ru, Rh and Ir, derived from measurements, the mean absolute error was 0.33 eV (29% of the mean size) in rev-vdW-DF2, 0.49 (43%) in r²SCAN+rVV10, 0.33 (29%) in optB88-vdW and 0.29 (25%) in RPBE. In rev-vdW-DF2, all of them were too strong. RPBE's error is mostly that of NH₃ and two alkanes, which it binds too weakly or not at all. In rev-vdW-DF2, 7 differences between them of over 0.2 eV (0.61 on average) were 25% off, and 100% had the right sign. So rev-vdW-DF2 missed our pass mark (0.2 eV and 25%, with differences under 50% off and 85% right in sign). Trends between faces are barely tested. No measured case had a halogen, a precursor or a large ligand, or was on Mo or a compound.", "In all 26 whole reactions that were checked against tabulated enthalpies (of metal halides, carbonyls and RuO₄), all four methods put the way from the gaseous precursor to the film too far uphill, by a mean 1.6 to 1.9 eV a molecule (47% to 57% of the mean size). Their spread doesn't show this error, and how it's shared among the steps is unknown.", "That check is of clean faces. Among spectators only two values were checked, water's binding among O on Ru and CO's barrier to burning among O on Rh (with 0.44 of a layer, against the measured 0.5), and the mean absolute error was 0.18 eV (20% of the mean size) in rev-vdW-DF2, 0.33 (37%) in r²SCAN+rVV10, 0.18 (21%) in optB88-vdW and 0.27 (30%) in RPBE. These are too few for a pass.", "A lower arrangement may exist. A fragment that is no step's reactant has seldom had such a start.", "Of 161 random states and tops on covered faces, a search twice as long from another seed found one lower by over 0.1 eV for 29 (18%), by 1.12 eV at most, and only a higher one for 25. It found one for 1 of the 2 that had none.", "In 14 random cases with no spin in the narrower cells, VASP's r²SCAN+rVV10 gave the saddles' heights over their two ends within 0.008 eV of this program's on average (1.0% of their mean size), and 0.04 eV at worst."], "search": "The learned potential PET-MAD relaxed 112 starts, and then 64 changes to the lowest. The starts brought the free molecule down onto the layer or into a hole in it, or took its poses from the clean face, so a lower form may lie behind a barrier. One more had DFT's state on the clean face, held while the spectators settled. Some were set aside, as it broke up (16 starts). Another learned potential relaxed the lowest again. DFT relaxed 5 of the proposed structures.", "reaction": "Cu(P(CH3)3)(acac)(g) → Cu(P(CH3)3)(acac)*", "its_energy_eV": {"covered": {"rev-vdW-DF2": -3.65, "r²SCAN+rVV10": -4.19, "optB88-vdW": -4.13, "RPBE": -0.15, "range": "4.04 eV, 133% of their mean size (0.54 eV without RPBE)", "signs": "agree"}, "clean": {"rev-vdW-DF2": -3.72, "r²SCAN+rVV10": -3.98, "optB88-vdW": -3.98, "RPBE": -1.76}}, "rise_from_the_clean_face_eV": {"rev-vdW-DF2": 0.07, "r²SCAN+rVV10": -0.22, "optB88-vdW": -0.14, "RPBE": 1.61, "range": "1.83 eV, 359% of their mean size (0.29 eV without RPBE)", "signs": "differ"}, "entrance": "PET-MAD pressed the molecule through the layer onto the slab and lifted it off in several ways, and DFT relaxed only the highest point of the lowest one or two, with the height of its centre held and springs that keep its bonds from stretching far, which can raise it. A point whose layer then moved by over 0.8 Å is passed over, so the easiest way in may be lower. It lay 6.3 Å from the slab, and at -0.31 eV against the free molecule in rev-vdW-DF2. So no clear barrier over the gas was seen, but the potential may hide one further in. The layer moved by up to 0.6 Å in that relaxation, so a point further in may lie higher.", "in_rev-vdW-DF2": {"bonded": "Cu to 3 Al; O to 1 Al; C to 1 Al; O to 2 Al", "bonded_on_the_clean_face": "Cu to 3 Al; O to 1 Al; C to 1 Al; O to 2 Al", "bonds_to_the_slab_Å": {"Cu1–Al(s)": [2.43, 2.45, 2.7], "O7–Al(s)": [1.83], "C10–Al(s)": [2.09], "O15–Al(s)": [1.85, 1.9]}, "own_bonds_Å": {"C2–C6": 1.49, "C6–O7": 1.37, "C6–C8": 1.35, "C8–C10": 1.48, "C10–C11": 1.52, "C10–O15": 1.52, "Cu1–P20": 2.26, "C16–P20": 1.83, "P20–C21": 1.83, "P20–C25": 1.84}, "bader_charge_e": -2.86, "bader_charges_e": {"Cu1": -0.62, "C2": 0.03, "C6": 0.5, "O7": -1.32, "C8": -0.05, "C10": -0.19, "C11": 0.01, "O15": -1.42, "C16": -0.53, "P20": 1.54, "C21": -0.55, "C25": -0.53}, "work_function_eV": {"the_layer_alone": 4.11, "with_it": 3.52}, "to_the_nearest_spectators_Å": ["H9–H(l) 2.09", "H17–H(l) 2.12", "H14–H(l) 2.15"], "structure_Å": "Cu1 0.00 0.00 1.37; C2 -1.94 -1.30 3.69; H3 -1.95 -0.26 3.32; H4 -2.79 -1.43 4.36; H5 -1.01 -1.44 4.27; C6 -1.99 -2.25 2.54; O7 -0.98 -2.08 1.63; C8 -2.96 -3.18 2.43; H9 -3.71 -3.18 3.23; C10 -3.18 -4.22 1.41; C11 -3.61 -5.50 2.12; H12 -4.59 -5.33 2.59; H13 -3.74 -6.35 1.43; H14 -2.90 -5.79 2.91; O15 -1.88 -4.48 0.65; C16 1.87 -0.77 4.25; H17 2.60 -1.28 3.61; H18 2.38 -0.35 5.13; H19 1.13 -1.52 4.57; P20 1.06 0.57 3.29; C21 2.46 1.69 2.97; H22 3.00 1.93 3.90; H23 3.15 1.22 2.26; H24 2.10 2.63 2.51; C25 0.11 1.45 4.58; H26 -0.45 2.29 4.13; H27 -0.62 0.77 5.04; H28 0.78 1.84 5.36; Al(s) 0.57 2.06 -0.27; Al(s) -1.48 0.09 -0.58; Al(s) 1.29 -0.91 -0.47; Al(s) -1.09 -2.88 -0.02; Al(s) -4.37 -3.64 -0.20; Al(s) -2.06 -5.74 -0.69; H(l) -5.53 -2.47 3.95; H(l) 3.72 -2.54 2.31; H(l) -0.81 -6.17 3.24"}, "doubts": ["Some of these results are doubtful; see the notes after them."], "notes_on_the_results": {"doubts": ["Cu(P(CH3)3)(acac)*, with the layer, moves an atom of the slab by about 1.08 Å, so it doesn't simply lie on the face as that was cut.", "In rev-vdW-DF2 3 of 5 starts of Cu(P(CH3)3)(acac)* didn't stay as they were. The lowest of those became Cu(P(CH3)3)* + acac*, 0.13 eV below the given state, which may be short-lived.", "On PET-MAD 16 of 112 starts of Cu(P(CH3)3)(acac)* broke up, so it may split where it reaches the slab, as most of those starts put it in a ready hole in the layer. Its state is only the lowest that stayed whole."]}, "run_times": ["a search for a fragment's layers with the learned potential PET-MAD (266 atoms): 10,090 s on 16 vCPUs (AMD EPYC).", "anneals by molecular dynamics, and relaxations with a learned potential, and not DFT (175 atoms): 129 s on one shared H100.", "relaxations with a learned potential, and not DFT, 2 runs (175 to 203 atoms): 1 to 2 s each on one shared H100.", "rev-vdW-DF2 relaxation of a slab in our DFT code, 10 runs (175 to 203 atoms): 218 to 1,865 s each on 16 vCPUs (AMD EPYC, Intel Xeon).", "rev-vdW-DF2 single point on a slab in our DFT code, with a search for lower electronic states, 5 runs (175 atoms): 74 to 397 s each on 16 vCPUs (AMD EPYC, Intel Xeon).", "a search for a fragment's poses with the learned potential PET-MAD (138 atoms): 2,880 s on 16 vCPUs (AMD EPYC).", "a search for a fragment's poses among spectators with the learned potential PET-MAD (203 atoms): 4,066 s on 16 vCPUs (AMD EPYC).", "a search for spectators' places around a held fragment with the learned potential PET-MAD (203 atoms): 760 s on 16 vCPUs (AMD EPYC).", "r²SCAN+rVV10 single point on a slab in our DFT code, with a search for lower electronic states, 2 runs (175 atoms): 445 to 480 s each on 16 vCPUs (AMD EPYC, Intel Xeon).", "optB88-vdW single point on a slab in our DFT code, with a search for lower electronic states, 2 runs (175 atoms): 197 to 298 s each on 16 vCPUs (AMD EPYC, Intel Xeon).", "RPBE single point on a slab in our DFT code, with a search for lower electronic states, 2 runs (175 atoms): 111 to 333 s each on 16 vCPUs (AMD EPYC, Intel Xeon).", "rev-vdW-DF2 single point on a slab in our DFT code, with a search for lower electronic states, 2 runs (203 atoms): 224 to 246 s each on 32 vCPUs (AMD EPYC, Intel Xeon).", "rev-vdW-DF2 force constants of an adsorbate by finite differences in our DFT code, 5 runs (203 atoms): 798 to 2,438 s each on 16 vCPUs (AMD EPYC, Intel Xeon).", "r²SCAN+rVV10 single point on a slab in our DFT code, with a search for lower electronic states, 2 runs (203 atoms): 207 to 232 s each on 32 vCPUs (AMD EPYC, Intel Xeon).", "optB88-vdW single point on a slab in our DFT code, with a search for lower electronic states, 2 runs (203 atoms): 72 to 76 s each on 32 vCPUs (AMD EPYC, Intel Xeon).", "RPBE single point on a slab in our DFT code, with a search for lower electronic states, 2 runs (203 atoms): 66 to 81 s each on 32 vCPUs (Intel Xeon).", "rev-vdW-DF2 relaxation with a molecule's height held in our DFT code, with the learned potential PET-MAD choosing the steps, 2 runs (203 atoms): 587 to 919 s each on 16 vCPUs (Intel Xeon)."]}